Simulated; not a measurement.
{"formula": "CaTaO2N", "space_group": "Pmc2_1", "property": "surface energy and band edges", "of": {"face": "(1 0 0)", "terminations": ["N, with Ta at 0.32 Å beneath it as cut", "CaO, with N at 1.59 Å beneath it as cut"]}, "method": {"name": "r²SCAN on a slab, with HSE06 for the band edges that are marked so", "program": "dft", "known_error": "In our tests on ten faces, ionisation energies were on average 0.4 eV off in HSE06 and 0.8 in r²SCAN, and up to 1.1 and 1.7 too low (MgO), and seven faces' affinities 0.3 and 0.4 eV off on average, and up to 0.9 and 1.2; the surface energy is untested."}, "notes": ["The band edges are the crystal's own, and leave out the face's states in the gap, which either side may hold.", "The cut breaks 12.7 Ca–N (2.48 to 2.59 Å), 6.3 Ca–O (2.75 Å) and 6.3 Ta–O (2.03 Å) bonds per nm², for the two new faces together.", "The slab's two sides differ, so its energy and stress are their means, and any pair of numbers is in the order of the terminations.", "The slab is bare and stoichiometric. A learned potential (PET-OMat) chose its cut and starting positions, from which r²SCAN relaxed it, with its middle held. A reconstruction may have been missed.", "The values leave out spin–orbit coupling.", "The remaining notes are on the crystal's structure and ground state.", "The gap in r²SCAN is typically 20 to 30% too narrow, by our tests."], "caution": "Some of these results are doubtful; see the notes after them.", "values": {"mean_surface_energy_J_per_m2": 1.47, "ionisation_energy_eV": [5.66, 3.03], "electron_affinity_eV": [3.65, 1.02], "ionisation_energy_hse06_eV": [6.08, 3.49], "electron_affinity_hse06_eV": [3.4, 0.81], "filled_surface_states_above_valence_top_eV": 0.93, "mean_tensile_surface_stress_averaged_over_directions_N_per_m": -0.1, "outer_atoms_move_out_from_slab_middle_A": [{"N": 0.0}, {"Ca": -0.26, "O": -0.04}]}, "structure": {"cell": {"a": 7.788, "b": 5.559, "c": 5.667}, "sites": [["Ca", "2a", 0, 0.2352, 0], ["Ca", "2b", 0.5, 0.2565, 0.0825], ["Ta", "4c", 0.2543, 0.2645, 0.5469], ["O", "2a", 0, 0.329, 0.5475], ["O", "2b", 0.5, 0.1531, 0.5026], ["O", "4c", 0.2034, 0.0378, 0.2348], ["N", "4c", 0.2953, 0.4643, 0.8154]], "relaxed_in": "r²SCAN", "starting_structure": "a calculated one from the Materials Project", "slab": {"atoms": 60, "thickness_A": 23.4, "surface_cell": {"a": 5.56, "b": 5.67, "gamma": 90.0}}}, "ground_state": {"method": "r²SCAN", "program": "dft", "energy_above_hull_meV_per_atom": 1, "magnetic_order": "none"}, "notes_on_the_results": {"notes": ["The surface stress isn't converged with thickness: a thinner slab gives 0.2 N/m.", "Another cut of this face gives 1.51 J/m², as the mean of its two sides.", "Another cut of this face gives 1.64 J/m².", "The remaining notes are on the crystal's structure and ground state.", "Learned potentials relaxed some other structures of this formula and put them higher, and DFT didn't calculate them, so one may still be lower."]}, "run_times": {"this_property": ["The learned potential PET-OMat, first guess at the structure, which DFT may not use (20 atoms): 19 s on 4 vCPUs (AMD EPYC).", "The learned potential PET-OMat, screening and relaxations of candidate slabs, 4 runs (at most 128 atoms): from 1.9 min (1 face) to 16 min (12 faces) on 16 vCPUs (AMD EPYC), summing to 26 min.", "r²SCAN relaxation in a fixed cell (40 atoms, 9 k-points, cell with vacuum, 6 steps): 50 s on 4 vCPUs (AMD EPYC 9R45).", "r²SCAN single point, 2 runs: 18 s (20 atoms, 60 k-points) and 41 s (40 atoms, 12 k-points, cell with vacuum) on 4 vCPUs (Intel Xeon 6975P-C).", "r²SCAN relaxation in a fixed cell, 11 runs (cell with vacuum): from 31 s (40 atoms, 9 k-points, 7 steps) to 2.0 min (100 atoms, 6 k-points, 9 steps) on 16 vCPUs (Intel Xeon), summing to 10 min.", "r²SCAN single point, 16 runs (cell with vacuum): from 24 s (60 atoms, 6 k-points) to 1.9 min (100 atoms, 12 k-points) on 16 vCPUs (Intel Xeon), summing to 13 min.", "r²SCAN single point, 7 runs: from 27 s (20 atoms, 63 k-points) to 58 s (40 atoms, 9 k-points, cell with vacuum) on 4 vCPUs (Intel Xeon), summing to 4.8 min.", "r²SCAN single point with band energies, 6 runs (cell with vacuum): from 68 s (60 atoms, 12 k-points, bands at 22 k-points) to 5.0 min (100 atoms, 12 k-points, bands at 18 k-points) on 16 vCPUs (Intel Xeon), summing to 16 min.", "r²SCAN single point with band energies, 2 runs (20 atoms, bands at 1 k-point): 14 s (32 k-points) and 15 s (36 k-points) on 4 vCPUs (Intel Xeon).", "HSE06 single point with band energies (20 atoms, 32 k-points, bands at 1 k-point): 30 s on 16 vCPUs (AMD EPYC).", "HSE06 single point, 6 runs (cell with vacuum): from 64 s (40 atoms, 9 k-points) to 3.6 min (60 atoms, 6 k-points) on 16 vCPUs (Intel Xeon), summing to 11 min.", "Together these used 21 vCPU-hours.", "These runs were for 7 cuts of its faces together."]}}